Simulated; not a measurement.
{"property": "adsorption energy", "adsorbate": "Mo(CO)6", "adsorbate_name": "hexacarbonylmolybdenum", "adsorbate_formula": "C6MoO6", "surface": "a free sheet of graphene", "series": ["Adsorption of compounds of Mo on a free sheet of graphene, changing the ligands", "Adsorption of Mo(CO)6 on layered materials, changing the material"], "definition": "The energy of the slab with one adsorbate, less those of the relaxed clean slab and the free adsorbate, so that a negative one means binding. It has no zero-point, thermal or spin–orbit term.", "method": "Plane-wave PAW DFT, with a dipole correction and Gaussian smearing of 0.2 eV, extrapolated to none. r²SCAN+rVV10 relaxed the slabs at a cutoff of 570 eV with a shifted 3×3 mesh. rev-vdW-DF2 and RPBE-D3 are self-consistent single points on those structures, at 510 eV. D3 is the dftd3 library's, with zero damping for RPBE. The free adsorbate is in a box, at Γ with 0.01 eV of smearing, relaxed from a conformer that the learned potential OrbMol chose. The DFT code's cutoffs are the middle of a smooth edge, and its single points have its search for lower electronic states. The slab's runs have no spin, and that with the adsorbate was tested for a magnetic state.", "slab": "The sheet has the bulk crystal's lattice, and one atom is held so that it can't drift. Its cell has 50 C, and one adsorbate on one side, which is 0.77 per nm².", "search": "The learned potential PET-MAD with D3 and another learned potential proposed poses from 240 starts and 50 further moves. DFT took a few steps in 6 trials, and went on to relax 3. The search was for the whole molecule, and didn't look for its reactions, whose products may lie much lower. Starts were put in contact, so a barrier may lie between the gas and a structure here.", "known_errors": "Against 9 measured energies of hydrocarbons, N₂ and CO on graphite or graphene, r²SCAN+rVV10 passed our check. It missed them by 0.01 eV on average (3% of their mean), and changes between like cases by 0.02 eV (7%). The other methods' errors in the energies were 6% in rev-vdW-DF2 and 6% in RPBE-D3. None of those adsorbates had Mo, so this case counts as unchecked. In 76 adsorptions of molecules on silicon and, less often, its oxide and nitride, mostly weak ones, the mean differences from our values corrected to CCSD(T) were 8% (0.05 eV) for r²SCAN+rVV10, 10% for rev-vdW-DF2, 12% for ωB97M-V, 15% for RPBE-D3 and 17% for HSE06-D3. In 70 random cases, two searches that were at least as thorough as this one differed by over 0.05 eV in five (by up to 1.2 eV, or about 50%), and in a sixth only one of them found a minimum with the molecule whole. So a lower structure is missed in a few per cent or more. In 25 cases, 1.3 to 2 times the area moved the energy by 0.02 eV on average (1%), and 0.19 at most. In 27 cases on nine crystalline faces, a slab half as thick again moved it by 0.01 eV on average (1%) and 0.08 at most, but on rutile TiO₂(110) the thickness moved it by up to 0.3 eV (12%).", "adsorption_energy_eV": {"r²SCAN+rVV10": -0.41, "rev-vdW-DF2": -0.36, "RPBE-D3": -0.38}, "agreement": "The 3 functionals agree on the sign. They span 0.05 eV, or 12% of r²SCAN+rVV10's value.", "in_r²SCAN+rVV10": {"geometry": {"about": "A bond here is a distance within 0.4 Å of the sum of two covalent radii, or 0.3 Å with H.", "binding": "No atom of it is within bonding distance of the surface, and it has no ordinary hydrogen bond.", "pair_that_comes_nearest_to_a_bond_ang": {"adsorbate O to surface C": 3.23}, "height_of_its_lowest_O_over_the_outermost_C_ang": 3.01, "largest_move_in_the_slab_but_for_H_ang": {"C": 0.03}, "shortest_distance_to_its_periodic_images_ang": 7.86}, "parts_of_the_energy_eV": {"straining_the_slab": 0.0, "straining_the_adsorbate": 0.01, "joining_the_two_in_those_shapes": -0.42}, "rVV10's_term_within_the_whole_eV": -0.3, "bader_charges_e": {"net_on_the_adsorbate's_atoms": -0.02}, "dipole_of_the_free_adsorbate_debye": 0.0, "work_function_clean_and_covered_eV": [4.27, 4.29], "structure": {"about": "In Å, from the slab's nearest atom, with z along the outward normal.", "cell_ang": [[12.274, 0.0, 0.0], [-6.137, 10.629, 0.0], [0.0, 0.0, 21.0]], "adsorbate": ["Mo -1.23 -3.51 4.75", "C -0.34 -4.97 3.61", "O 0.17 -5.81 3.02", "C -2.94 -3.55 3.61", "O -3.91 -3.57 3.02", "C -0.41 -2.01 3.60", "O 0.06 -1.15 3.01", "C -2.02 -4.97 5.95", "O -2.46 -5.79 6.62", "C 0.44 -3.46 5.95", "O 1.36 -3.43 6.62", "C -2.10 -2.08 5.94", "O -2.59 -1.30 6.61"], "nearest_atoms_of_the_slab": ["C 0.00 0.00 0.00", "C 1.23 -6.38 0.01", "C -4.91 -4.25 0.00", "C 1.23 -0.71 0.00", "C -4.91 -2.83 0.00", "C 0.00 -7.09 0.00", "C 1.23 -4.96 0.01", "C -1.23 -0.71 0.00", "C -3.68 -4.96 0.00", "C -3.68 -2.13 0.00", "C 1.23 -2.12 0.01", "C -1.23 -6.38 0.01", "C 0.00 -4.25 0.01", "C -2.46 -4.25 0.01", "C -1.23 -2.13 0.01", "C -2.46 -2.83 0.01", "C -1.23 -4.96 0.01", "C 0.00 -2.83 0.01"]}}, "orbital_levels_from_the_vacuum_eV": {"about": "An empty level within 1.2 eV of the vacuum is left out.", "r²SCAN+rVV10": {"free_adsorbate": {"highest_filled": -6.56, "lowest_empty": -2.65}}}, "runs_below": "They are those on the slab with its adsorbate, and any that ran out of memory. The references' had like inputs, and are left out with their warnings. The first steps were stopped after six on purpose, which the DFT code can call a failure.", "run_times": ["relaxations with a learned potential, and not DFT (63 atoms): 33 s on one shared H100.", "search for poses with the learned potential PET-MAD-S 1.6.0 and D3 (63 atoms): 660 s on 16 vCPUs (Intel Xeon).", "r²SCAN+rVV10 first steps from several poses in the DFT code, 2 runs (63 atoms): 207 to 395 s each on 8 vCPUs (AMD EPYC).", "r²SCAN+rVV10 relaxation, 3 runs (63 atoms): 55 to 327 s each on 8 vCPUs (AMD EPYC, Intel Xeon).", "r²SCAN+rVV10 single point, 2 runs (63 atoms): 91 to 340 s each on 8 vCPUs (AMD EPYC).", "rev-vdW-DF2 and RPBE single points (63 atoms): 43 s on 8 vCPUs (AMD EPYC)."]}